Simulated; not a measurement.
{"material": "amorphous SiO₂/largely crystalline HfO₂ with an oxide layer of 75% Ho and 25% Ba", "family": "dipole layers between amorphous silica and largely crystalline hafnia", "design": {"dopant": "Ba", "codopant": "Ho", "share": 75}, "added_cations_1e14_per_cm2": {"Ba": 1.81, "Ho": 5.44}, "method": "Learned potentials made this structure. NEP89 quenched the two films, and PET-MAD relaxed them, and then, with every mass set to 25 u, melted the middle of the stack at 5000 K, held it at 3200 K for 4.5 ps, cooled it to 1400 K in 9 ps and then to 100 K, and relaxed it. r²SCAN in our DFT code at 500 eV (PAW, Γ point, dipole correction) then relaxed it for up to 12 steps, towards 0.12 eV/Å. Atoms tagged 0 stayed where the potentials put them, and those tagged 2 moved as one body. The undoped stacks' and crystalline oxides' values were calculated beforehand in our DFT code, with the same PAW files. A threshold shift is the vacuum step of a blank, which is the same stack with a layer of HfO₂, less this stack's. The learned potential is poor for open 4f shells, so it melted Y in place of Ho, and only the DFT relaxation tells the two apart. There Ho is trivalent, with its 4f electrons held in the core, so their levels are left out of the gap.", "check_against_measurements": "This method missed its check: for six elements, differences between mean shifts were 0.32 V off, where 0.25 was allowed and predicting no change gives 0.44. That supports a large change's direction, and not its size. The other quantities are unchecked. No measured shift was compared for Ba. No measured shift was compared for Ho.", "limits": "There is no silicon channel, gate metal or fixed charge, and the layer was put at the interface by hand. The potentials have no explicit long-range electrostatics. PET-MAD's energies favour large dipoles more than r²SCAN's do, so it probably exaggerates differences between layers. The slab's free faces can set its gap. The melt's height is fixed by an assumed volume for each oxide, which the added thickness mostly repeats.", "note": "This is one small glass. Its step scatters from glass to glass by 0.6 to 1.2 V, depending on the layer, so only the mean of many is a prediction. A state's shares are as our DFT code divides it among the atoms, and another division would give other shares.", "caution": "Some of these results are doubtful; see the notes after them.", "zero_of_the_shifts": "The blank only adds HfO₂ to HfO₂, which should shift nothing, yet its vacuum step lies 0.26 ± 0.05 V from that of the stack with no layer, for an unknown cause. So the zero of these shifts is unsure by about that much, and those from the blank were mostly more negative than the measured ones.", "threshold_shift_of_all_cells_V": {"mean": -0.553, "standard_error": 0.078, "cells": 128, "mean_from_the_stack_with_no_layer": -0.289}, "r2SCAN": {"vacuum_step_hafnia_less_silica_eV": 0.319, "slab_gap_eV": 3.71, "highest_filled_state_shares": {"O": 0.95, "Si": 0.0, "Hf": 0.05, "Ho": 0.0, "Ba": 0.0}, "lowest_empty_state_shares": {"O": 0.69, "Si": 0.19, "Hf": 0.02, "Ho": 0.04, "Ba": 0.05}, "threshold_shift_V": -1.317, "largest_force_left_eV_per_angstrom": 0.093, "dopants": {"Ba": {"effective_coordination_number": 4.25, "oxygen_bond_angstrom": 2.572, "share_of_its_oxygens_on_Si": 0.73, "share_of_its_oxygens_on_Hf": 0.45}, "Ho": {"effective_coordination_number": 5.29, "oxygen_bond_angstrom": 2.263, "share_of_its_oxygens_on_Si": 0.25, "share_of_its_oxygens_on_Hf": 0.71}}, "Si_O_Si_bridges": 44, "oxygens_on_one_Si": 8, "O_O_bonds": 0}, "structure_from_the_learned_potentials": {"cell_angstrom": [10.5, 10.5, 30.0], "elements": "O O Si Si Si Si O Si O O O Si O O O O O O O O Si Si Si Si O O O O O O O Si O O O O O O Si O Si O O O Si Si Si Si O O Si Si Si O O O Si O O O O O O Si Si Si O O O O O O Hf O O O Hf O Hf O O Hf Hf O Hf O O O O Hf O Hf Hf O O O O O O O O O O O O O O O O Hf O O Hf Hf O Hf O O O O Hf Hf Hf O Hf Hf Hf Hf O O O O O O Hf O O O O Hf Hf O O Hf O O Ho Ba Ho O O O O Ho Ba O O O O Ho Ho Ho O", "tags": "0100001111100111010100100100001000100110110110111110111110110001001100001121112222212221222111221122212121111112122221121212122112112221121121211111111111111111111", "positions_angstrom": [[1.488, 1.186, 7.269], [3.5, 1.301, 13.071], [5.208, 3.607, 6.613], [2.001, 6.512, 8.834], [0.108, 1.765, 7.964], [2.524, 10.424, 7.043], [8.724, 2.927, 11.495], [8.023, 1.622, 12.151], [3.578, 1.396, 10.284], [9.975, 4.241, 18.332], [4.881, 4.432, 13.034], [10.142, 4.735, 8.264], [2.964, 9.984, 8.562], [5.771, 9.94, 12.996], [4.925, 9.691, 10.517], [0.474, 2.355, 19.499], [0.076, 7.246, 5.47], [8.545, 7.35, 13.287], [6.92, 10.474, 6.482], [7.351, 8.064, 15.484], [5.449, 0.636, 6.816], [6.545, 5.991, 6.755], [3.806, 4.702, 11.843], [3.738, 6.014, 6.478], [5.057, 3.62, 8.23], [6.736, 4.036, 10.297], [7.717, 6.801, 5.999], [5.443, 2.107, 6.136], [2.614, 6.814, 5.646], [1.752, 9.341, 6.111], [2.139, 7.197, 10.282], [5.653, 4.68, 9.293], [9.348, 0.839, 7.454], [1.266, 7.563, 7.838], [7.479, 9.151, 11.172], [9.539, 5.99, 7.443], [3.376, 6.123, 8.063], [2.302, 8.45, 12.72], [8.253, 4.239, 10.728], [9.103, 8.836, 6.584], [6.192, 10.074, 11.471], [0.143, 1.711, 9.603], [10.342, 3.314, 7.483], [9.096, 7.453, 10.474], [5.337, 4.73, 14.604], [9.23, 7.217, 6.399], [2.872, 1.795, 11.682], [7.935, 6.79, 14.734], [2.79, 3.421, 11.68], [9.122, 4.458, 9.437], [0.009, 0.69, 10.866], [4.172, 0.146, 9.441], [1.916, 7.13, 11.9], [5.521, 3.297, 15.306], [8.566, 5.341, 11.852], [0.378, 6.644, 12.223], [9.28, 6.789, 11.96], [7.96, 9.428, 8.679], [9.409, 0.738, 12.076], [6.796, 1.087, 11.218], [6.523, 4.466, 6.187], [3.907, 4.44, 6.05], [3.986, 0.092, 6.296], [8.656, 8.975, 10.084], [1.427, 7.761, 6.221], [8.323, 10.082, 7.252], [4.49, 5.071, 10.402], [2.928, 5.946, 12.39], [5.176, 6.732, 6.288], [1.083, 5.178, 8.874], [6.45, 5.825, 8.406], [5.37, 0.556, 8.435], [5.476, 7.644, 19.341], [8.589, 2.949, 20.243], [7.477, 4.232, 22.708], [9.129, 0.192, 20.842], [3.908, 0.875, 20.256], [5.835, 5.68, 20.354], [7.477, 8.013, 24.087], [0.482, 6.766, 22.506], [3.977, 4.238, 22.718], [5.728, 5.349, 22.991], [3.975, 8.016, 24.093], [9.589, 8.041, 17.49], [5.727, 0.105, 23.0], [0.477, 4.237, 22.717], [9.227, 1.467, 24.48], [7.579, 3.629, 17.759], [2.226, 1.472, 24.487], [3.977, 2.768, 24.111], [5.727, 1.469, 24.477], [0.36, 4.354, 20.158], [7.532, 4.536, 19.574], [9.972, 0.26, 18.111], [2.227, 9.164, 24.524], [2.227, 3.917, 24.53], [0.542, 6.28, 19.208], [0.463, 8.812, 19.742], [9.223, 3.912, 24.529], [0.48, 9.491, 22.707], [3.969, 1.519, 22.524], [4.028, 4.18, 17.834], [2.226, 6.722, 24.471], [0.596, 9.802, 15.404], [7.476, 1.514, 22.522], [5.9, 3.103, 19.797], [3.207, 2.672, 20.115], [4.023, 8.904, 19.716], [2.074, 10.431, 18.245], [3.784, 9.705, 17.406], [9.055, 5.895, 15.483], [3.965, 6.767, 22.507], [9.923, 6.005, 17.362], [0.479, 8.014, 24.092], [5.729, 9.16, 24.519], [2.227, 0.11, 23.005], [7.477, 9.487, 22.701], [9.202, 5.365, 20.865], [6.191, 0.483, 16.177], [3.975, 9.491, 22.708], [9.314, 2.307, 17.954], [0.477, 2.767, 24.112], [4.124, 4.371, 19.821], [9.228, 6.717, 24.459], [0.483, 0.397, 19.961], [9.227, 5.348, 22.991], [2.227, 5.354, 22.996], [0.647, 9.312, 17.267], [5.743, 0.368, 20.924], [5.73, 3.914, 24.53], [4.574, 0.797, 18.357], [2.22, 0.048, 20.942], [5.725, 6.72, 24.458], [0.479, 1.519, 22.525], [7.477, 2.765, 24.108], [2.462, 7.989, 17.168], [8.135, 6.198, 18.573], [9.226, 9.158, 24.517], [1.248, 5.478, 16.55], [7.455, 1.321, 20.398], [9.228, 0.104, 23.0], [3.629, 10.094, 15.414], [7.475, 6.761, 22.503], [3.058, 5.901, 17.049], [7.55, 1.065, 18.416], [7.205, 8.635, 19.404], [2.166, 7.515, 20.202], [9.706, 3.636, 14.26], [7.433, 9.473, 17.262], [6.663, 5.719, 14.425], [5.347, 8.305, 17.433], [1.404, 0.947, 11.728], [10.101, 9.756, 10.218], [5.529, 1.208, 14.323], [4.922, 8.02, 14.369], [3.688, 6.376, 18.989], [7.539, 1.927, 13.622], [4.224, 5.662, 15.381], [2.22, 5.129, 20.815], [9.105, 7.614, 20.0], [5.807, 2.426, 17.472], [2.008, 10.212, 13.945], [9.774, 2.318, 16.133]]}, "structure_after_r2SCAN": {"cell_angstrom": [10.5, 10.5, 30.0], "elements": "O O Si Si Si Si O Si O O O Si O O O O O O O O Si Si Si Si O O O O O O O Si O O O O O O Si O Si O O O Si Si Si Si O O Si Si Si O O O Si O O O O O O Si Si Si O O O O O O Hf O O O Hf O Hf O O Hf Hf O Hf O O O O Hf O Hf Hf O O O O O O O O O O O O O O O O Hf O O Hf Hf O Hf O O O O Hf Hf Hf O Hf Hf Hf Hf O O O O O O Hf O O O O Hf Hf O O Hf O O Ho Ba Ho O O O O Ho Ba O O O O Ho Ho Ho O", "tags": "0100001111100111010100100100001000100110110110111110111110110001001100001121112222212221222111221122212121111112122221121212122112112221121121211111111111111111111", "positions_angstrom": [[1.488, 1.186, 7.269], [3.489, 1.347, 13.028], [5.208, 3.607, 6.613], [2.001, 6.512, 8.834], [0.108, 1.765, 7.964], [2.524, 10.424, 7.043], [8.694, 2.87, 11.446], [8.004, 1.556, 12.101], [3.597, 1.408, 10.263], [10.044, 4.198, 18.132], [4.907, 4.355, 12.928], [10.142, 4.735, 8.264], [2.964, 9.984, 8.562], [5.765, 9.928, 12.942], [4.913, 9.652, 10.479], [0.529, 2.303, 19.284], [0.076, 7.246, 5.47], [8.574, 7.356, 13.168], [6.92, 10.474, 6.482], [7.403, 8.025, 15.367], [5.449, 0.636, 6.816], [6.545, 5.991, 6.755], [3.802, 4.684, 11.797], [3.738, 6.014, 6.478], [5.057, 3.62, 8.23], [6.721, 4.027, 10.297], [7.717, 6.801, 5.999], [5.443, 2.107, 6.136], [2.614, 6.814, 5.646], [1.752, 9.341, 6.111], [2.179, 7.205, 10.261], [5.653, 4.68, 9.293], [9.348, 0.839, 7.454], [1.266, 7.563, 7.838], [7.463, 9.051, 11.134], [9.539, 5.99, 7.443], [3.376, 6.123, 8.063], [2.333, 8.445, 12.671], [8.249, 4.197, 10.703], [9.103, 8.836, 6.584], [6.197, 10.013, 11.425], [0.134, 1.707, 9.593], [10.342, 3.314, 7.483], [9.137, 7.415, 10.395], [5.39, 4.69, 14.482], [9.23, 7.217, 6.399], [2.86, 1.815, 11.644], [7.972, 6.761, 14.601], [2.749, 3.437, 11.596], [9.091, 4.424, 9.395], [0.008, 0.67, 10.847], [4.172, 0.146, 9.441], [1.952, 7.119, 11.878], [5.575, 3.265, 15.194], [8.63, 5.298, 11.799], [0.418, 6.614, 12.153], [9.328, 6.755, 11.884], [7.96, 9.428, 8.679], [9.411, 0.702, 12.05], [6.834, 0.999, 11.109], [6.523, 4.466, 6.187], [3.907, 4.44, 6.05], [3.986, 0.092, 6.296], [8.663, 8.938, 10.066], [1.427, 7.761, 6.221], [8.323, 10.082, 7.252], [4.477, 5.087, 10.361], [2.954, 5.932, 12.365], [5.176, 6.732, 6.288], [1.083, 5.178, 8.874], [6.45, 5.825, 8.406], [5.37, 0.556, 8.435], [5.53, 7.635, 19.151], [8.652, 2.908, 20.025], [7.54, 4.228, 22.476], [9.188, 0.148, 20.614], [3.959, 0.948, 20.102], [5.905, 5.676, 20.156], [7.54, 8.009, 23.855], [0.545, 6.762, 22.274], [4.04, 4.234, 22.486], [5.791, 5.345, 22.76], [4.038, 8.012, 23.861], [9.641, 7.988, 17.342], [5.79, 0.101, 22.768], [0.54, 4.233, 22.486], [9.29, 1.463, 24.248], [7.649, 3.597, 17.566], [2.289, 1.468, 24.255], [4.04, 2.764, 23.879], [5.79, 1.465, 24.246], [0.435, 4.306, 19.948], [7.6, 4.505, 19.386], [10.003, 0.196, 17.906], [2.29, 9.16, 24.292], [2.29, 3.913, 24.299], [0.622, 6.244, 18.985], [0.551, 8.761, 19.518], [9.286, 3.908, 24.297], [0.543, 9.487, 22.476], [4.032, 1.515, 22.292], [4.07, 4.17, 17.652], [2.288, 6.718, 24.239], [0.597, 9.741, 15.233], [7.538, 1.51, 22.29], [5.943, 3.1, 19.583], [3.217, 2.727, 19.947], [4.061, 8.883, 19.488], [2.104, 10.41, 18.027], [3.857, 9.726, 17.281], [9.104, 5.857, 15.307], [4.028, 6.763, 22.275], [9.986, 5.962, 17.185], [0.542, 8.01, 23.86], [5.792, 9.156, 24.287], [2.29, 0.106, 22.773], [7.54, 9.483, 22.469], [9.279, 5.347, 20.63], [6.172, 0.405, 16.072], [4.038, 9.488, 22.476], [9.383, 2.261, 17.759], [0.54, 2.763, 23.88], [4.181, 4.391, 19.629], [9.291, 6.713, 24.228], [0.544, 0.349, 19.743], [9.29, 5.344, 22.76], [2.29, 5.35, 22.764], [0.713, 9.242, 17.089], [5.804, 0.352, 20.692], [5.793, 3.91, 24.298], [4.579, 0.856, 18.198], [2.289, 0.054, 20.71], [5.788, 6.716, 24.226], [0.542, 1.515, 22.293], [7.54, 2.761, 23.876], [2.549, 7.972, 16.93], [8.204, 6.153, 18.374], [9.289, 9.154, 24.285], [1.3, 5.446, 16.328], [7.53, 1.266, 20.189], [9.292, 0.1, 22.769], [3.67, 10.127, 15.262], [7.538, 6.757, 22.272], [3.087, 5.881, 16.874], [7.603, 1.046, 18.198], [7.279, 8.607, 19.197], [2.218, 7.47, 20.037], [9.697, 3.615, 14.124], [7.518, 9.457, 17.117], [6.708, 5.684, 14.275], [5.422, 8.303, 17.256], [1.408, 0.948, 11.679], [10.1, 9.742, 10.187], [5.476, 1.167, 14.272], [4.965, 8.016, 14.388], [3.743, 6.377, 18.801], [7.477, 1.856, 13.548], [4.272, 5.628, 15.225], [2.279, 5.155, 20.602], [9.184, 7.574, 19.761], [5.87, 2.411, 17.328], [2.048, 10.195, 13.866], [9.877, 2.267, 15.944]]}, "notes_on_the_results": {"known_limit": "Where our DFT code holds a lanthanide's 4f shell in the core, it uses pslibrary's PAW files with an added f projector. That projector was set by agreement with VASP, so a repeat in VASP isn't wholly independent. "}, "run_times": ["melt and quench of 2 cells with the learned potential PET-MAD, 64 runs (163 atoms): 2,783 to 5,676 s each on 4 vCPUs (AMD EPYC, Intel Xeon).", "r²SCAN relaxation in our DFT code, 128 runs (163 atoms): 131 to 1,271 s each on 16 vCPUs (AMD EPYC, Intel Xeon).", "HSE06 single point in our DFT code, 4 runs (163 atoms): 660 to 1,453 s each on 16 vCPUs (Intel Xeon)."]}